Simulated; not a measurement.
{"formula": "CsYMgI6", "space_group": "P312", "property": "Bader charges", "method": {"name": "r²SCAN+rVV10, with Bader's analysis of the density", "program": "our DFT code", "known_error": "In our tests on over 100 crystals, our DFT code's and VASP's mean charges of an element differed by 0.01 e in the median, and by about 0.3 e at most, in perchlorates, where our DFT code's match a calculation with all the electrons."}, "notes": ["A Bader charge is not an oxidation state: in a salt it's usually smaller, and in an alloy it also counts how the atoms share the space.", "Our own script averages the atoms' charges, and gives any maximum of the density on a bond between two like atoms of a non-metal or metalloid to those atoms.", "The values leave out spin–orbit coupling.", "The remaining notes are on the crystal's structure and ground state.", "The gap of a halide in r²SCAN+rVV10 is typically 25 to 35% too narrow, by our tests.", "With spin–orbit coupling a gap in r²SCAN+rVV10 is usually too narrow, so it needn't be nearer the real one than the gap without."], "structure": {"cell": {"a": 7.609, "c": 8.582}, "sites": [["Cs", "1a", 0, 0, 0], ["Y", "1d", "1/3", "2/3", 0.5], ["Mg", "1f", "2/3", "1/3", 0.5], ["I", "6l", 0.3681, 0.0097, 0.2999]], "relaxed_in": "r²SCAN+rVV10", "starting_structure": "a calculated one from the Alexandria database"}, "values": {"mean_charges_e": {"Cs": 0.85, "Y": 1.99, "Mg": 1.68, "I": -0.75}, "mean_basin_volumes_Å3": {"Cs": 40.7, "Y": 15.9, "Mg": 6.6, "I": 53.5}}, "ground_state": {"method": "r²SCAN+rVV10", "program": "our DFT code", "energy_above_hull_meV_per_atom": 48, "magnetic_order": "none"}, "notes_on_the_results": {"notes": ["The basins leave out 11% of the cell, where the density is under 0.001 electrons per bohr³."]}, "run_times": {"this_property": ["Our DFT code, r²SCAN+rVV10 single point with Bader charges (9 atoms, 5×5×5 k-mesh): 33 s on 4 vCPUs (Intel Xeon)."]}}